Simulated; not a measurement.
{"formula": "CdZnS2", "space_group": "I-42d", "property": "electronic permittivity and Born charges", "method": {"name": "HSE06 perturbation theory, with the ions held, on the structure from r²SCAN", "program": "dft", "known_error": "In our tests of HSE06 on 19 crystals without moments, the electronic permittivity was typically 2% from the measured one, and at worst 35% too low."}, "notes": ["Those differ slightly, which adds to the error of any difference between the runs, and can by itself fail a check.", "The indices and the reflectance, at normal incidence, hold well below the gap and above the vibrations, and the polarisability is by Clausius and Mossotti's relation. A single permittivity is a mean over directions, and the single index and the reflectance follow from the mean electronic permittivity. The principal indices are listed lowest first, and the birefringence is their spread.", "Tensors have x along a and y in the plane of a and b, and a Born tensor is that of the atom at its site's listed position, with a row for each direction of the field.", "The structure's stability wasn't tested in HSE06.", "The remaining notes are on the crystal's structure and ground state.", "The gap in r²SCAN is typically 20 to 30% too narrow, by our tests."], "caution": "Some of these results are doubtful; see the notes after them.", "values": {"electronic_permittivity": 5.18, "refractive_index": 2.28, "principal_refractive_indices": [2.263, 2.282, 2.282], "birefringence": 0.019, "reflectance_below_the_gap": 0.152, "electronic_polarisability_Å3_per_formula_unit": 12.4, "electronic_permittivity_tensor": [[5.21, 0, 0], [0, 5.21, 0], [0, 0, 5.12]], "born_charges_e": [{"site": "Cd", "mean": 2.17, "tensor": [[2.21, -0.05, 0], [0.05, 2.21, 0], [0, 0, 2.08]]}, {"site": "Zn", "mean": 2.05, "tensor": [[2.02, 0.06, 0], [-0.06, 2.02, 0], [0, 0, 2.09]]}, {"site": "S", "mean": -2.11, "tensor": [[-2.1, 0, 0], [0, -2.13, 0.14], [0, 0.09, -2.09]]}]}, "structure": {"cell": {"a": 5.661, "c": 11.116}, "sites": [["Cd", "4a", 0, 0, 0], ["Zn", "4b", 0, 0, 0.5], ["S", "8d", 0.2803, 0.25, 0.125]], "relaxed_in": "r²SCAN", "starting_structure": "a calculated one from the Alexandria database"}, "ground_state": {"method": "r²SCAN", "program": "dft", "energy_above_hull_meV_per_atom": 8, "magnetic_order": "none"}, "notes_on_the_results": {"notes": ["The field's k-mesh was a little too coarse. So HSE06's response is corrected by two thirds of the change that r²SCAN shows from that mesh to a converged one, since HSE06's electronic permittivity changed by about that share in our tests. Uncorrected, the mean electronic permittivity is 5.05."]}, "run_times": {"this_property": ["HSE06 single point (8 atoms, 32 k-points): 14 s on 16 vCPUs (AMD EPYC).", "HSE06 DFPT permittivity and Born charges with their ground state (8 atoms, 32 k-points): 4.9 min on 16 vCPUs (AMD EPYC).", "r²SCAN DFPT permittivity and Born charges with their ground state (8 atoms, 32 k-points): 52 s on 4 vCPUs (AMD EPYC).", "r²SCAN DFPT permittivity and Born charges with their ground state (8 atoms, 75 k-points, further k-points of its own for the field's response): 39 s on 4 vCPUs (AMD EPYC).", "Together these used 88 vCPU-minutes."]}}